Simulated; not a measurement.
{"formula": "Tl3Mn2USe6", "space_group": "C2/m", "property": "Bader charges", "method": {"name": "r²SCAN+rVV10, with Bader's analysis of the density", "program": "our DFT code", "known_error": "In our tests on over 100 crystals, our DFT code's and VASP's mean charges of an element differed by 0.01 e in the median, and by about 0.3 e at most, in perchlorates, where our DFT code's match a calculation with all the electrons."}, "notes": ["A Bader charge is not an oxidation state: in a salt it's usually smaller, and in an alloy it also counts how the atoms share the space.", "Our own script averages the atoms' charges, and gives any maximum of the density on a bond between two like atoms of a non-metal or metalloid to those atoms.", "The values leave out spin–orbit coupling.", "The remaining notes are on the crystal's structure and ground state.", "A partly filled 5f shell has several states in r²SCAN, and a calculation can end in one that is up to 0.1 eV per atom above the lowest, with another gap and another ranking of the magnetic orders.", "The ground state's moments on uranium are the spins alone, without the orbital moments that spin–orbit coupling brings. The real moments on uranium, and their order, may be quite different, or they may vanish.", "r²SCAN puts the filled 5f levels of uranium too high and the empty ones too low, so the real gap may be much wider than r²SCAN's.", "r²SCAN+rVV10 can choose the wrong magnetic order, or give one to a crystal that really has none."], "caution": "The crystal's structure or ground state is in some doubt; see the notes after the results.", "values": {"mean_charges_e": {"Tl": 0.54, "Mn": 1.18, "U": 1.98, "Se": -1.0}, "mean_basin_volumes_Å3": {"Tl": 29.0, "Mn": 12.7, "U": 19.6, "Se": 29.7}}, "structure": {"cell": {"a": 6.815, "b": 11.8, "c": 8.047, "beta": 106.38}, "sites": [["Tl", "2a", 0, 0, 0], ["Tl", "4g", 0, 0.3352, 0], ["Mn", "4h", 0, 0.1669, 0.5], ["U", "2d", 0, 0.5, 0.5], ["Se", "4i", 0.2277, 0, 0.6983], ["Se", "8j", 0.2348, 0.3311, 0.6982]], "relaxed_in": "r²SCAN+rVV10", "starting_structure": "a calculated one from the Alexandria database"}, "ground_state": {"method": "r²SCAN+rVV10", "program": "our DFT code", "energy_above_hull_meV_per_atom": 0, "magnetic_order": "ferromagnetic", "kind_of_order_is_decided_in_this_method": false}, "notes_on_the_results": {"notes": ["The remaining notes are on the crystal's structure and ground state.", "The magnetic order is undecided, since the lowest states are too close to rank with confidence.", "The gap depends on the order: in r²SCAN+rVV10 and on the same k-points, another state, with opposed spins and no net moment, has a gap that is 0.11 eV wider."]}, "run_times": {"this_property": ["Our DFT code, r²SCAN+rVV10 single point with Bader charges (12 atoms, 192 k-points, spin-polarised): 61 s on 16 vCPUs (Intel Xeon)."]}}